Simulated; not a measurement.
{"formula": "Rb", "space_group": "Im-3m", "property": "the elastic constants, and the bulk, shear and Young's moduli", "method": {"name": "small strains, starting from the crystal as relaxed in r²SCAN+D3", "program": "our DFT code", "run_in": "r²SCAN+D3", "as_run": ["Our DFT code strained the relaxed crystal, in r²SCAN+D3."], "in_general": "The cell is strained slightly along each independent direction, its atoms are relaxed, and the elastic constants are read from the stresses, in the ground state's own method and magnetic order. The moduli are Hill's means for a dense polycrystal at 0 K. They say how a perfect crystal gives at first, and nothing of when it yields or breaks. Our DFT code, VASP or ABINIT gives the forces and stresses, and our own scripts fit the constants to them. Outside our DFT code they also relax the atoms, and they correct VASP's stress for its cutoff."}, "notes": ["Our DFT code strained the relaxed crystal, in r²SCAN+D3."], "caution": "Some of these results are doubtful; see the notes after them.", "structure": {"cell": {"a": 5.689}, "sites": [["Rb", "2a", 0, 0, 0]], "relaxed_in": "r²SCAN+D3", "starting_structure": "a measured one from the Crystallography Open Database"}, "values": {"bulk_modulus_in_GPa": 3, "shear_modulus_in_GPa": 1, "Young's_modulus_in_GPa": 3}, "notes_on_the_results": {"notes": ["Elastic constants in GPa (atoms relaxed under strains of about 2%): C₁₁ = 3.2, C₁₂ = 2.5, C₄₄ = 1.9.", "A polycrystal, by Hill's mean: bulk modulus 2.8 GPa, shear modulus 1.0 GPa, Young's modulus 2.6 GPa, Poisson's ratio 0.34. The crystal is so anisotropic that the mean is only a rough guide, since Reuss's and Voigt's bounds put the shear modulus between 0.7 and 1.3 GPa."]}, "run_times": {"this_calculation": ["Our DFT code, r²SCAN+D3 relaxation in a fixed cell for the elastic constants, 2 runs (1 atom, 17×17×17 k-mesh, 1 step): 6 to 8 s each on 16 vCPUs."]}}